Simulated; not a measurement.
{"material": "amorphous Ga₂O₃ on 4H-SiC", "family": "amorphous insulators on GaN and silicon carbide", "design": {"channel": "4H-SiC", "host": "Ga", "guest": null, "share": 0.1, "nitrogen": 0}, "what": "band alignment of amorphous Ga₂O₃ on 4H-SiC(0001)", "method": "The line-up is the mean of 10 stacks in r²SCAN, and the insulator's edges are the median of 6 vibrating cells in dielectric-dependent PBE0. All were quenched with the learned potential PET-MAD. The channel's edges are HSE06's, with spin–orbit coupling. The code is our DFT code, but for the channel's lattice and spin–orbit shift and the permittivity, which are VASP's. The interfaces are abrupt, with no interlayer. A stack has a gap if r²SCAN gives it over 0.3 eV at its one k-point. The others are averaged in, and the barriers are unsound if they are the majority. The optical permittivity is from r²SCAN in VASP.", "check_against_measurements": {"summary": "Barriers for holes were compared with 18 photoemission values from three groups, mostly of simple oxides on GaN. A change of insulator within one group's values was 0.63 eV off, against 1.03 eV for predicting no change, but among the metal oxides alone it was hardly better than predicting no change. Barriers for electrons failed the same check (1.6 eV off, no better than no change), and oxynitrides, the interface's own dipole and the other properties are unchecked.", "properties": {"barrier for holes": {"bar": "missed, with an error in a change of 0.63 eV, where 0.5 was allowed and predicting no change gives 1.03", "least_change_taken_as_resolved": "0.65 eV"}}, "failed": {"barrier for electrons": "an error in a change of 1.63 eV, against a bar of 0.50 and 1.60 for predicting no change"}}, "known_limit": "Against 12 measured cases on GaN and SiC, ten of this method's conduction edges were within about 0.8 eV, as often high as low. MgO's was about 3 eV too low, and that of an oxide of Al and Ti 1.5 eV too high. So a change in the barrier for electrons between insulators was no better than predicting none.", "caveats": ["By our own rule, a cell is partly crystallised if its cations' strongest Bragg peak is over half a perfect crystal's. Glassy ones have 0.15 to 0.4 of it, and some lie between.", "The hybrid's gaps of these glasses can miss those of real films by about 2 eV either way. Silica's is 9.9 eV against a measured 8.9 (Afanas'ev and Stesmans, 2000), and MgO's barriers on GaN are 2.3 eV for holes and 0.1 for electrons, against a measured 1.2 and 2.8 (Supardan and colleagues, 2019)."], "percent_of_stacks_with_a_gap": 100.0, "channel_gap_ev": 3.137, "values": {"electron_barrier_ev": -1.006, "hole_barrier_ev": 2.555, "insulator_gap_ev": 4.686, "density_g_cm3": 4.987, "optical_permittivity": 3.396}, "standard_errors_of_sampling": {"electron_barrier_ev": 0.139, "hole_barrier_ev": 0.127, "insulator_gap_ev": 0.081, "density_g_cm3": 0.094, "optical_permittivity": 0.054}, "partly_crystallised_but_counted_with_the_rest": {"stacks": "0 of 10", "cells_of_the_glass": "0 of 6"}, "definitions": "The barrier for holes is the channel's valence edge less the insulator's, and that for electrons is the insulator's conduction edge less the channel's. By our own rule, the glass's valence edge passes over one filled level for every 20 anions, which in oxides usually puts it 0.2 to 0.7 eV under the highest, and with nitrogen can put it further. Its conduction edge passes over up to as many empty levels that are spread over fewer than ten atoms.", "run_times": ["r²SCAN and HSE06 on the channel's crystal in our DFT code (8 atoms): 8 s on 16 vCPUs (Intel Xeon).", "melt, quench and vibrations of the glass with PET-MAD, 6 runs (125 atoms): 2,142 to 2,286 s each on 4 vCPUs (AMD EPYC).", "r²SCAN relaxation of the glass in our DFT code, 6 runs (125 atoms): 135 to 645 s each on 16 vCPUs (AMD EPYC, Intel Xeon).", "levels of the glass in our DFT code, once with HSE06 and twice with dielectric-dependent PBE0, 6 runs (125 atoms): 434 to 827 s each on 16 vCPUs (AMD EPYC).", "melt and quench of the insulator on the channel with PET-MAD, 10 runs (295 atoms): 834 to 2,271 s each on 16 vCPUs (AMD EPYC, Intel Xeon).", "r²SCAN relaxation of the stack in our DFT code, 10 runs (391 atoms): 189 to 667 s each on 16 vCPUs (AMD EPYC, Intel Xeon)."]}